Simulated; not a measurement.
{"formula": "CdSnSbP", "space_group": "Cc", "property": "point defect", "of": {"defect": "C on P's site"}, "method": {"name": "r²SCAN+rVV10 supercell at one k-point, searched from several starting structures in PBEsol, corrected for its size, and set against HSE06's band edges", "program": "VASP 6.6.1, with our DFT code for the band edges and the permittivity, and pydefect 0.10.1 for the correction", "known_error": "Twenty-four acceptors' levels were 0.26 eV from measured ones on average, and mostly too deep; formation energies were 0.5 eV off for Schottky and Frenkel pairs, nearly all in halides, and a like calculation of neutral oxygen vacancies was 0.8 eV off."}, "notes": ["Charges from +1 to −1 were calculated, in a supercell of 48 atoms whose images lie 11.5 Å apart. There, at one mean-value k-point, away from Γ, VASP relaxed eleven defect structures with PBEsol, and then, with r²SCAN+rVV10, the best at each charge that the defect held. A relaxation stops, often at its first step in the second functional, once it is predicted to gain under 4 meV more in the first or 8 meV in the second, and that gain is counted. One that runs out of steps may have up to 50 meV left. The size correction (after Kumagai and Oba) uses a static permittivity of 13.7 to 14.7 by axis, from our DFT code's perturbation theory with r²SCAN. That functional gives this crystal a direct gap of only 0.31 eV, so the permittivity is a rough one, from a coarse k-mesh that avoids the points of high symmetry.", "Only the nearest neighbours are listed, so longer bonds may be left out."], "caution": "Some of these results are doubtful; see the notes after them.", "structure": {"cell": {"a": 8.801, "b": 8.81, "c": 7.432, "beta": 125.24}, "sites": [["Cd", "4a", 0, 0.1485, 0], ["Sn", "4a", 0.0355, 0.3877, 0.5012], ["Sb", "4a", 0.1457, 0.121, 0.7504], ["P", "4a", 0.1446, 0.3806, 0.251]], "relaxed_in": "r²SCAN+rVV10", "starting_structure": "a calculated one from the Open Quantum Materials Database"}, "values": {"host_band_gap_eV": 0.59, "stable_charges": [0, -1], "transition_levels": [{"charges": "0/-1", "above_valence_band_eV": 0.02, "below_conduction_band_eV": 0.57, "kind": "shallow acceptor"}], "formation_energy_with_fermi_level_at_valence_band_top_eV": {"0": 2.98, "-1": 2.99}, "formation_energy_with_fermi_level_in_mid_gap_eV": 2.7, "growth_for_these_energies": {"favours_the_defect": "most", "chemical_potentials_from_elements_at_0_K_eV": {"C": 0.0, "P": -0.27}, "in_equilibrium_with": ["the phases into which the crystal would decompose, in its place", "elemental C", "elemental Sn", "solid CdSnP₂ from the Materials Project", "solid CdSnSb₂ from the Materials Project", "solid CdSb from the Materials Project"]}}, "ground_state": {"method": "r²SCAN+rVV10", "program": "our DFT code", "energy_above_hull_meV_per_atom": 20, "magnetic_order": "none"}, "notes_on_the_results": {"notes": ["Aligned by the mean electrostatic potential, HSE06's valence-band top lies 0.17 eV below r²SCAN+rVV10's, and its conduction-band bottom 0.13 eV above r²SCAN+rVV10's, whose gap is 0.29 eV with the supercell's settings. These values leave out spin–orbit coupling, which narrows the ground state's gap by 0.07 eV. Unless it is said below, a deep level stays put while those edges move, so its depth changes by that edge's shift.", "The level (0/−1) is shallow: no deeper state of its hole was found by a search that began in PBEsol, and a hydrogen-like model with a calculated band mass of 0.26 free-electron masses binds it by roughly 0.018 eV.", "At a charge of −1, it has 2 Sn at 2.17 Å and 2 Cd at 2.25 Å, where P had 2 Sn at 2.54 Å and 2 Cd at 2.56 Å.", "These energies put the crystal 20 meV per atom above its competing phases of other formulas, which is within the functional's error, so it is taken as level with them, which narrows the chemical potentials' range or fixes them.", "With the Fermi level at the valence-band top, the formation energy is 4.41 eV at a charge of +1. By these runs that charge is never stable, and in a larger cell the defect may not keep it.", "The remaining notes are on the crystal's structure and ground state.", "In r²SCAN+rVV10, a gap as narrow as this crystal's is often half the real one, or less."]}, "run_times": {"this_property": ["Our DFT code, r²SCAN single point, 2 runs (8 atoms): 9 s (36 k-points) and 16 s (180 k-points) on 4 vCPUs (Intel Xeon 6975P-C).", "Our DFT code, r²SCAN single point with band energies, 5 runs (8 atoms): from 8 s (100 k-points, bands at 1 k-point) to 52 s (100 k-points, bands at 177 k-points) on 4 vCPUs, summing to 1.8 min.", "Our DFT code, HSE06 single point with band energies (8 atoms, 75 k-points, bands at 4 k-points): 2.3 min on 16 vCPUs (AMD EPYC).", "Our DFT code, r²SCAN DFPT permittivity and Born charges with their ground state (8 atoms, 32 k-points): 2.9 min on 4 vCPUs (AMD EPYC 9R45).", "Our DFT code, r²SCAN DFPT Γ-point phonons with their ground state (8 atoms, 32 k-points): 21 min on 4 vCPUs (AMD EPYC 9R45).", "pydefect, finite-size charge corrections, 11 runs: 2 to 3 s each on 4 vCPUs (AMD EPYC), summing to 29 s.", "Its runs, timed or not, include those on the perfect crystal, and any on an element, but not those behind its hull of competing phases."]}}